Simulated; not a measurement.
{"material": "Pm-3m YMg(100) on I4₁/amd Sn(100)", "family": "joints between two conductors", "design": {"substrate": "Sn", "film": "YMg", "fit": 1}, "method": "One abrupt interface between two stoichiometric slabs in vacuum, at 0 K, with the film strained to the substrate. Indices are on the axes of each space group's standard setting. Each crystal was relaxed beforehand in r²SCAN+rVV10 in VASP. The learned potential PET-MAD ranked its faces and endings, and with D3 chose the arrangement, and but for magnetic metals and some other magnets set the film's thinning and inner displacements and each slab's far face, which DFT holds as they are. r²SCAN+rVV10 in our DFT code (PAW, 480 eV, dipole correction) relaxed up to 6 Å on each side of the interface, and the same atoms of each slab alone, for up to three pairs of endings. The values are those of the pair with the highest work of separation less the cost of its two cuts, which is the potential's less what the bare slabs gain in DFT.", "check_against_measurements": {"summary": "The works were compared with published values for 30 pairs. The 6 pairs of solid elements, whose values rest on estimated surface energies, were 0.27 J/m² off (root mean square), but the 24 of a metal on a carbide, nitride or boride, mostly measured as liquid drops and then raised by 28% (the median by which the solid metals' calculated surface energies exceed their liquids' measured surface tensions), were 1.3 J/m² too high on average, and their differences hardly beat predicting none (1.15 against 1.26 J/m²). The work functions of 41 faces, nearly all of elements, were 0.31 eV off, and 0.11 eV too low on average. Works between other compounds, and the distance, are unchecked. About a fifth of the library was added after this comparison: most of its magnets, ordered alloys and semimetals, every crystal of over 24 atoms, and those with Pr, Nd or a noble gas.", "properties": {"work of separation": {"bar": "missed, with an error in a change of 1.18 J/m², against a bar of 0.45 and 1.44 for predicting no change", "least_change_taken_as_resolved": "1.45 J/m²"}, "contact potential": {"bar": "missed, with an error in a change of 0.41 eV, against a bar of 0.30 and 0.82 for predicting no change", "least_change_taken_as_resolved": "0.45 eV"}}}, "warnings": ["Nothing tests how far the two crystals would react in time, or whether this interface could be grown. Other faces, endings or oxygen contents can give very different values."], "caution": "Some of these results are doubtful; see the notes after them.", "substrate": {"formula": "Sn", "space_group": "I4_1/amd", "lattice_lengths_A": [5.836, 5.836, 3.185], "face": "(100)", "cells_in_the_ending": 1, "outer_planes_before_relaxing": "Sn₂, Sn₂ at 2.9 Å", "bare_work_function_eV": 4.07}, "film": {"formula": "YMg", "space_group": "Pm-3m", "lattice_lengths_A": [3.802, 3.802, 3.802], "face": "(100)", "cells_in_the_ending": 1, "outer_planes_before_relaxing": "Y, Mg at 1.9 Å", "on_the_relaxed_bare_face": "each element's outermost atom lies at a depth of 0.0 Å for Y and 1.8 Å for Mg", "note": "The lattice lengths are the unstrained crystal's, and the bare levels the strained film's.", "bare_work_function_eV": 3.03}, "fit": "9 cells of YMg(100) on 7 of Sn(100), with [010] along [013], in 130.1 Å² and 128 atoms; the film is strained by +2.5% and −2.4% in the plane and +0.1% along its normal", "values": {"work_of_separation_J_per_m2": 2.34, "shortest_distance_across_A": 2.97, "contact_potential_eV": -1.04}, "standard_errors": {}, "definitions": {"work_of_separation_J_per_m2": "The energy to part the interface into two relaxed slabs, with the film still strained.", "shortest_distance_across_A": "The shortest distance between an atom of the substrate and one of the film.", "contact_potential_eV": "The film's work function less the substrate's, on the bare faces that join."}, "search": ["the learned potential PET-MAD, with D3's dispersion, relaxed 32 placings of 2 pairs of endings, and has a work of separation of 2.40 J/m² for this one", "Sn ends, before relaxing and in one cell of its face, in Sn₂, Sn₂ at 2.9 Å", "YMg ends, before relaxing and in one cell of its face, in Y, Mg at 1.9 Å"], "other_endings": ["in the same DFT with YMg ending in Mg, Y at 1.9 Å, which ranks 0.94 J/m² behind: contact potential −0.49 eV and work of separation 1.40 J/m², with a bare work function of 3.58 eV for YMg and Mg–Sn nearest across (its joined cell's furthest atom, of Sn, moved 1.79 Å; less sure, for a rearranged joined cell and a slab that may have changed form)"], "bonding": "shortest distance across 2.97 Å (Y–Sn, the film's atom first); contacts within 1.17 times their covalent radii and 0.7 Å of both atoms' shortest: Y–Sn 33.8 per nm² at 2.97–3.71 Å, Mg–Sn 1.5 per nm² at 3.05 Å", "structure": {"cell_A": [[-9.556, 5.836, 0.0], [-3.185, -11.673, 0.0], [0.0, 0.0, 38.4]], "symbols": "Sn Sn Sn Sn Sn Sn Sn Sn Sn Sn Sn Sn Sn Sn Sn Sn Sn Sn Sn Sn Sn Sn Sn Sn Sn Sn Sn Sn Sn Sn Sn Sn Sn Sn Sn Sn Sn Sn Sn Sn Sn Sn Sn Sn Sn Sn Sn Sn Sn Sn Sn Sn Sn Sn Sn Sn Mg Y Mg Y Mg Y Mg Y Mg Y Mg Y Mg Y Mg Y Mg Y Mg Y Mg Y Mg Y Mg Y Mg Y Mg Y Mg Y Mg Y Mg Y Mg Y Mg Y Mg Y Mg Y Mg Y Mg Y Mg Y Mg Y Mg Y Mg Y Mg Y Mg Y Mg Y Mg Y Mg Y Mg Y Mg Y Mg Y", "substrate_atoms": 56, "positions_from_the_learned_potential_A": [[-6.81, -2.91, 6.96], [-9.99, -5.83, 7.0], [-8.61, -5.84, 9.72], [-8.13, -2.92, 9.7], [-6.82, -2.91, 12.87], [-9.85, -5.85, 12.6], [-8.82, -5.3, 15.33], [-8.54, -2.13, 16.97], [-6.81, 2.92, 6.96], [-9.99, 0.0, 7.0], [-8.61, -0.0, 9.72], [-8.13, 2.92, 9.7], [-6.86, 2.86, 12.58], [-10.14, 0.0, 12.46], [-8.2, -0.21, 14.78], [-8.22, 2.88, 15.29], [-3.62, -2.91, 6.96], [-6.81, -5.83, 7.0], [-5.42, -5.84, 9.72], [-4.95, -2.92, 9.7], [-3.73, -2.9, 12.44], [-6.69, -5.85, 12.45], [-4.69, -5.73, 15.62], [-5.77, -3.01, 15.63], [-6.81, -8.75, 6.96], [-6.81, 0.0, 7.0], [-5.42, -0.0, 9.72], [-4.95, 2.92, 9.7], [-7.05, -8.69, 13.35], [-6.19, -0.03, 12.61], [-6.04, 1.11, 16.59], [-6.97, -7.76, 16.1], [-9.99, 2.92, 6.96], [-3.62, -5.83, 7.0], [-2.24, -5.84, 9.72], [-1.76, -2.92, 9.7], [-10.12, 2.93, 12.59], [-3.59, -5.83, 12.88], [-1.91, -6.61, 16.95], [-1.61, -3.45, 15.32], [-3.62, -8.75, 6.96], [-3.62, 0.0, 7.0], [-2.24, -0.0, 9.72], [-4.95, -8.76, 9.7], [-4.2, -8.72, 12.6], [-3.34, -0.06, 13.36], [-3.49, -0.99, 16.1], [-4.4, -9.85, 16.59], [-9.99, -2.91, 6.96], [-0.44, 0.0, 7.0], [-11.79, -5.84, 9.72], [-11.32, -2.92, 9.7], [-9.83, -2.91, 12.45], [-0.35, 0.06, 12.61], [-11.75, -5.82, 15.32], [-11.77, -2.72, 14.77], [-4.16, -9.56, 31.44], [-4.7, -6.96, 29.5], [-4.16, -9.56, 27.59], [-4.7, -6.96, 25.71], [-4.17, -9.56, 23.81], [-4.7, -7.04, 21.88], [-4.01, -9.92, 19.9], [-4.66, -7.24, 18.33], [-3.1, -1.13, 31.44], [-3.64, 1.47, 29.5], [-3.1, -1.13, 27.59], [-3.64, 1.47, 25.71], [-3.1, -1.13, 23.81], [-3.64, 1.47, 21.88], [-2.98, -1.21, 20.09], [-3.63, 1.47, 18.29], [-5.23, -4.37, 31.44], [-5.76, -1.78, 29.5], [-5.23, -4.37, 27.59], [-5.76, -1.77, 25.71], [-5.23, -4.37, 23.81], [-5.77, -1.69, 21.88], [-5.22, -4.36, 20.18], [-5.79, -1.49, 18.33], [-10.53, -5.67, 31.44], [-11.07, -3.07, 29.5], [-10.53, -5.67, 27.59], [-11.07, -3.07, 25.71], [-10.54, -5.66, 23.81], [-11.1, -3.09, 21.91], [-10.59, -5.78, 20.12], [-10.99, -3.83, 17.7], [-9.47, 2.76, 31.44], [-0.45, -0.48, 29.5], [-9.47, 2.77, 27.59], [-0.45, -0.48, 25.71], [-9.48, 2.77, 23.81], [-0.46, -0.5, 22.04], [-9.41, 2.87, 20.11], [-0.67, -1.1, 17.69], [-2.04, -6.31, 31.44], [-2.57, -3.72, 29.5], [-2.04, -6.31, 27.59], [-2.57, -3.72, 25.71], [-2.04, -6.31, 23.81], [-2.55, -3.79, 21.88], [-1.88, -6.41, 19.89], [-3.13, -3.86, 17.86], [-7.35, -7.61, 31.44], [-7.88, -5.02, 29.5], [-7.35, -7.61, 27.59], [-7.88, -5.02, 25.71], [-7.35, -7.61, 23.81], [-7.91, -4.94, 21.88], [-7.48, -7.54, 20.08], [-7.32, -4.87, 17.88], [-6.29, 0.82, 31.44], [-6.82, 3.41, 29.5], [-6.29, 0.82, 27.59], [-6.82, 3.41, 25.71], [-6.29, 0.82, 23.81], [-6.81, 3.44, 22.05], [-6.45, 1.2, 19.89], [-9.8, -7.62, 17.67], [-8.41, -2.42, 31.44], [-8.94, 0.17, 29.5], [-8.41, -2.42, 27.59], [-8.94, 0.17, 25.71], [-8.41, -2.42, 23.81], [-8.91, 0.19, 21.92], [-8.57, -2.32, 19.9], [-9.01, 0.93, 17.69]], "relaxed_positions_A": [[-6.81, -2.91, 6.96], [-9.99, -5.83, 7.0], [-8.61, -5.84, 9.72], [-8.13, -2.92, 9.7], [-6.82, -2.93, 12.78], [-9.87, -5.87, 12.58], [-8.93, -5.33, 15.37], [-8.45, -2.23, 16.83], [-6.81, 2.92, 6.96], [-9.99, 0.0, 7.0], [-8.61, -0.0, 9.72], [-8.13, 2.92, 9.7], [-6.94, 2.84, 12.66], [-10.16, 0.0, 12.48], [-8.22, -0.16, 14.77], [-8.15, 2.9, 15.4], [-3.62, -2.91, 6.96], [-6.81, -5.83, 7.0], [-5.42, -5.84, 9.72], [-4.95, -2.92, 9.7], [-3.68, -2.89, 12.39], [-6.75, -5.86, 12.39], [-4.74, -5.73, 15.57], [-5.71, -3.02, 15.55], [-6.81, -8.75, 6.96], [-6.81, 0.0, 7.0], [-5.42, -0.0, 9.72], [-4.95, 2.92, 9.7], [-7.05, -8.69, 13.26], [-6.27, -0.04, 12.6], [-6.03, 1.09, 16.65], [-7.0, -7.82, 16.08], [-9.99, 2.92, 6.96], [-3.62, -5.83, 7.0], [-2.24, -5.84, 9.72], [-1.76, -2.92, 9.7], [-10.12, 2.96, 12.57], [-3.61, -5.82, 12.79], [-2.0, -6.52, 16.83], [-1.51, -3.41, 15.36], [-3.62, -8.75, 6.96], [-3.62, 0.0, 7.0], [-2.24, -0.0, 9.72], [-4.95, -8.76, 9.7], [-4.16, -8.71, 12.6], [-3.38, -0.07, 13.26], [-3.44, -0.93, 16.08], [-4.41, -9.83, 16.65], [-9.99, -2.91, 6.96], [-0.44, 0.0, 7.0], [-11.79, -5.84, 9.72], [-11.32, -2.92, 9.7], [-9.83, -2.92, 12.47], [-0.3, 0.08, 12.66], [-11.84, -5.81, 15.42], [-11.75, -2.75, 14.76], [-4.16, -9.56, 31.48], [-4.69, -6.97, 29.54], [-4.16, -9.56, 27.62], [-4.69, -6.97, 25.75], [-4.16, -9.56, 23.85], [-4.69, -7.04, 21.91], [-4.0, -9.83, 19.95], [-4.7, -7.19, 18.32], [-3.1, -1.13, 31.48], [-3.63, 1.46, 29.54], [-3.1, -1.13, 27.62], [-3.63, 1.46, 25.75], [-3.1, -1.13, 23.85], [-3.63, 1.46, 21.94], [-3.0, -1.21, 20.16], [-3.63, 1.46, 18.36], [-5.22, -4.37, 31.48], [-5.76, -1.78, 29.54], [-5.22, -4.37, 27.62], [-5.76, -1.78, 25.75], [-5.22, -4.37, 23.85], [-5.76, -1.7, 21.91], [-5.22, -4.37, 20.19], [-5.75, -1.55, 18.31], [-10.53, -5.67, 31.48], [-11.06, -3.08, 29.54], [-10.53, -5.67, 27.62], [-11.06, -3.07, 25.75], [-10.53, -5.67, 23.85], [-11.08, -3.06, 21.96], [-10.6, -5.71, 20.16], [-10.97, -3.71, 17.73], [-9.47, 2.76, 31.48], [-0.45, -0.48, 29.54], [-9.47, 2.76, 27.62], [-0.45, -0.48, 25.75], [-9.47, 2.76, 23.85], [-0.46, -0.5, 22.04], [-9.4, 2.8, 20.16], [-0.69, -1.07, 17.84], [-2.04, -6.32, 31.48], [-2.57, -3.72, 29.54], [-2.04, -6.32, 27.62], [-2.57, -3.72, 25.75], [-2.04, -6.32, 23.85], [-2.54, -3.81, 21.88], [-1.91, -6.43, 19.88], [-3.13, -3.81, 17.89], [-7.35, -7.62, 31.48], [-7.88, -5.02, 29.54], [-7.35, -7.61, 27.62], [-7.88, -5.02, 25.75], [-7.35, -7.61, 23.85], [-7.91, -4.94, 21.88], [-7.45, -7.54, 20.15], [-7.31, -4.94, 17.89], [-6.28, 0.81, 31.48], [-6.82, 3.41, 29.54], [-6.28, 0.82, 27.62], [-6.82, 3.41, 25.75], [-6.29, 0.82, 23.85], [-6.8, 3.42, 22.04], [-6.45, 1.09, 19.95], [-9.76, -7.67, 17.83], [-8.41, -2.43, 31.48], [-8.94, 0.17, 29.54], [-8.41, -2.43, 27.62], [-8.94, 0.17, 25.75], [-8.41, -2.43, 23.85], [-8.92, 0.15, 21.96], [-8.54, -2.31, 19.88], [-9.03, 0.81, 17.72]], "largest_force_eV_per_A": 0.05}, "notes_on_the_results": {"warnings": ["The joined cell has rearranged, moving an atom of Sn in Sn by 1.6 Å, and another search could end elsewhere.", "In the joined cell, through much of the slab of Sn, some distances between neighbours have changed by about 0.5 Å beyond any strain, so it may no longer have the structure that is named."]}, "run_times": ["structure search with the learned potential PET-MAD and D3 (128 atoms): 167 s on 16 vCPUs (AMD EPYC).", "r²SCAN+rVV10 relaxation of a slab in our DFT code, 5 runs (56 to 128 atoms): 50 to 515 s each on 16 vCPUs (AMD EPYC, Intel Xeon).", "r²SCAN+rVV10 single point of a slab in our DFT code, 2 runs (128 atoms): 213 to 230 s each on 60 vCPUs (Intel Xeon).", "r²SCAN+rVV10 single point of a slab in our DFT code, 3 runs (56 to 72 atoms): 50 to 176 s each on 16 vCPUs (Intel Xeon)."]}